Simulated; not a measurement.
{"formula": "Ca2Pt7GaSi3", "space_group": "I-4m2", "property": "plasma frequency and Fermi velocity", "method": {"name": "r²SCAN", "program": "The DFT code and BoltzTraP2 26.3.1", "known_error": "In our tests on 28 metals, its plasma frequencies missed the measured ones by 13% in the median and were mostly too high, most of all in the magnets Fe and FeSn, at 1.7 and 2.6 times the measured."}, "notes": ["BoltzTraP2 interpolated the bands from 245 irreducible k-points. The sums over the Fermi surface are at 300 K, without spin–orbit coupling. The plasma frequency is Drude's, unscreened. All electrons are taken to have one mean free path λ, which isn't calculated. Correlations that make electrons heavier are left out."], "values": {"plasma_frequency_eV": 3.26, "rms_fermi_velocity_1e5_m_per_s": 5.52, "resistivity_times_mean_free_path_1e-16_ohm_m2": 26.3, "lowest_plasma_frequency_eV": 1.62, "highest_plasma_frequency_eV": 3.82, "resistivity_times_mean_free_path_along_best_axis_1e-16_ohm_m2": 19.1, "resistivity_times_mean_free_path_along_worst_axis_1e-16_ohm_m2": 105}, "structure": {"cell": {"a": 4.021, "c": 27.582}, "sites": [["Ca", "4e", 0, 0, 0.3369], ["Pt", "2a", 0, 0, 0], ["Pt", "4e", 0, 0, 0.2059], ["Pt", "4f", 0, 0.5, 0.0721], ["Pt", "4f", 0, 0.5, 0.572], ["Ga", "2b", 0, 0, 0.5], ["Si", "2c", 0, 0.5, 0.25], ["Si", "4e", 0, 0, 0.1198]], "relaxed_in": "r²SCAN", "starting_structure": "a calculated one, made by putting other elements into a structure from the Materials Project or the Crystallography Open Database and relaxing it with the learned potential PET-OMat"}, "ground_state": {"method": "r²SCAN", "program": "dft", "energy_above_hull_meV_per_atom": 63, "magnetic_order": "none"}, "notes_on_the_results": {"notes": ["The plasma frequency is 3.82 eV in the ab plane and 1.62 along c, with a root mean square of 3.26. On their own k-mesh, these sums have 0.23 states per eV and atom at the Fermi level.", "The resistivity times λ is 19.1 × 10⁻¹⁶ Ω m² in the ab plane and 105 along c, with a harmonic mean of 26.3."]}, "run_times": {"this_property": ["r²SCAN single point with band energies (13 atoms, 200 k-points, bands at 45 k-points): 30 s on 4 vCPUs (AMD EPYC).", "r²SCAN single point with band energies, 4 runs (13 atoms, 200 k-points): from 18 s (bands at 106 k-points) to 38 s (bands at 320 k-points) on 16 vCPUs (AMD EPYC), summing to 2.1 min.", "BoltzTraP2, band interpolation and Boltzmann transport, 3 runs (13 atoms, 8 bands): from 3 s (245 irreducible k-points) to 5 s (106 irreducible k-points) on 4 vCPUs (AMD EPYC), summing to 12 s.", "Together these used 36 vCPU-minutes."]}}